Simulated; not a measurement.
{"formula": "La2Si2O7", "space_group": "P1", "property": "point defect", "of": {"defect": "Cl on O's site", "site": ["O", "1a", 0.6385, 0.0407, 0.01]}, "method": {"name": "r²SCAN supercell at one k-point, searched from several starting structures in PBEsol, corrected for its size, and set against HSE06's band edges", "program": "VASP 6.6.1, with our DFT code for the band edges and the permittivity, and pydefect 0.10.1 for the correction"}, "notes": ["Charges from +1 to −3 were calculated, in a supercell of 66 atoms whose images lie 9.6 Å apart. There, at one mean-value k-point, away from Γ, VASP relaxed 19 defect structures with PBEsol, and then, with r²SCAN, the best at each charge that the defect held. A relaxation stops, often at its first step in the second functional, once it is predicted to gain under 4 meV more in the first or 8 meV in the second, and that gain is counted. One that runs out of steps may have up to 50 meV left. The size correction (after Kumagai and Oba) uses a static permittivity of 11.5 to 14.9 by axis. Of three sites it is on the one that is lowest at a charge of +1, by 0.97 and 1.25 eV in PBEsol. Its other charges were started only there, and on another site its levels may differ. Of the 14 sites that O has, only three were calculated.", "The remaining notes are on the crystal's structure and ground state.", "The gap in r²SCAN is typically 20 to 30% too narrow, by our tests."], "caution": "Some of these results are doubtful; see the notes after them.", "structure": {"cell": {"a": 6.768, "b": 6.952, "c": 6.988, "alpha": 63.68, "beta": 88.03, "gamma": 88.82}, "sites": [["La", "1a", 0, 0, 0], ["La", "1a", 0.0624, 0.5271, 0.481], ["La", "1a", 0.3081, 0.003, 0.4921], ["La", "1a", 0.5745, 0.4412, 0.8538], ["Si", "1a", 0.1111, 0.4818, 0.9661], ["Si", "1a", 0.4614, 0.8725, 0.0539], ["Si", "1a", 0.5766, 0.4371, 0.3561], ["Si", "1a", 0.8082, 0.0183, 0.497], ["O", "1a", 0.0267, 0.6077, 0.0987], ["O", "1a", 0.2397, 0.6227, 0.7421], ["O", "1a", 0.2565, 0.2794, 0.0967], ["O", "1a", 0.3138, 0.9631, 0.857], ["O", "1a", 0.3205, 0.8202, 0.2652], ["O", "1a", 0.3667, 0.3552, 0.4779], ["O", "1a", 0.5556, 0.6257, 0.107], ["O", "1a", 0.6385, 0.0407, 0.01], ["O", "1a", 0.6437, 0.8488, 0.6441], ["O", "1a", 0.6755, 0.2317, 0.3233], ["O", "1a", 0.7085, 0.5079, 0.4982], ["O", "1a", 0.9316, 0.3906, 0.874], ["O", "1a", 0.9541, 0.9165, 0.3747], ["O", "1a", 0.9636, 0.1155, 0.6073]], "relaxed_in": "r²SCAN", "starting_structure": "a guess, made by putting other elements into another crystal's structure, and relaxing or resizing it with learned potentials"}, "values": {"host_band_gap_eV": 6.16, "stable_charges": [1, 0], "further_charges_may_be_stable": true, "transition_levels": [{"charges": "+1/0", "above_valence_band_eV": null, "below_conduction_band_eV": null}], "formation_energy_with_fermi_level_at_valence_band_top_eV": {"+1": -1.54, "0": null}, "formation_energy_with_fermi_level_in_mid_gap_eV": 1.54, "growth_for_these_energies": {"favours_the_defect": "most", "chemical_potentials_from_elements_at_0_K_eV": {"Cl": -3.12, "O": -4.53}, "in_equilibrium_with": ["elemental Si", "solid SiO₂ from the Materials Project", "solid La₃Si₂O₈Cl from the Materials Project"]}, "unpaired_electrons": {"+1": 0, "0": 1}}, "ground_state": {"method": "r²SCAN", "program": "our DFT code", "energy_above_hull_meV_per_atom": 18, "magnetic_order": "none"}, "notes_on_the_results": {"notes": ["Aligned by the mean electrostatic potential, HSE06's valence-band top lies 0.78 eV below r²SCAN's, and its conduction-band bottom 0.36 eV above r²SCAN's, whose gap is 5.02 eV with the supercell's settings. Unless it is said below, a deep level stays put while those edges move, so its depth changes by that edge's shift.", "The charges' crossing (+1/−1) lies 5.38 eV above the valence-band top.", "At a charge of +1, it has 1 Si at 2.07 Å and 2 La at 2.81 to 2.90 Å, where O had 1 Si at 1.62 Å and 2 La at 2.46 to 2.53 Å. At a charge of −1, it has 3 Si at 2.60 to 3.00 Å, 7 O at 2.65 to 3.03 Å and 4 La at 2.72 to 3.60 Å, where O had 1 Si at 1.62 Å, 2 La at 2.46 to 2.53 Å and 2 O at 2.64 to 2.96 Å, and lies 1.4 Å off the site. At a charge of 0 the defect has the localised electron. 99% of its orbital is on one La. The La's 7 bonds to O, of 2.31 to 3.18 Å, lengthen by between 0.07 and 0.23 Å, and its bond to Cl, of 2.90 Å, lengthens by 0.05 Å.", "The following capture's numbers are only for information, and aren't settled, since the energy of one of its two charges isn't. At a charge of 0 the defect can capture a hole from the valence-band top, which frees 5.03 eV. The atoms then move, by 4.0 amu^½ Å in mass-weighted distance, and give 1.19 eV to phonons, so the emission peaks at 3.83 eV. Of that relaxation, 0.43 eV is the correction for the cell's size, mostly for the ions' polarisation beyond it. The motion and its forces are only those within the cell. By the forces that set off that motion, the phonons' mean energy is 58 meV, and so the Huang–Rhys factor is 21. That makes the band 0.62 eV wide at half its height in the cold, and 0.69 eV at 300 K. The two states' parabolas cross 3.1 eV up, which is the classical barrier to capture without light. Any error in HSE06's gap passes into these energies.", "Much of the conduction-band bottom lies on La, whose 4f levels r²SCAN misplaces, so the defect's levels are less sure than usual.", "These further numbers aren't settled. A state at a charge of −2 isn't counted, since this method can't put a further, loosely held electron on the same footing as the trapped first one. If it is counted, then by r²SCAN's own states, at +1, 0, −1 and −2, without the trapped one, (−1/−2) lies 0.32 eV below the conduction-band bottom.", "At a charge of 0 the electron settles on La, whose empty 4f levels r²SCAN puts too low, so that charge's energy and levels aren't settled. Whether a charge more negative than 0 is stable isn't known, since that turns on an energy that this method can't give.", "These numbers aren't settled, and are only for information. With the Fermi level at the valence-band top, the formation energy came out at 3.49 eV at a charge of 0 and 9.22 eV at −1. A localised carrier's energy is from an orbital of the distorted cell without it, and moves with its band edge from r²SCAN to HSE06. Counted from the valence-band top, the runs put the level (+1/0) at 5.03 eV and the level (0/−1) at 5.73 eV.", "Cl₂ and O₂ are taken as no richer than at 1000 K and 1 bar, and all else is at 0 K. With the Fermi level less than 1.54 eV above the valence-band top its energy is below zero, so it would form until it had pushed the Fermi level back.", "Only the nearest neighbours are listed, so longer bonds may be left out. HSE06 often makes so wide a gap too narrow, by a few tenths of an eV or, in the widest, by over 2 eV, so levels may lie further from one edge or both than is given, and one just inside the true gap may be missed. The edges' error also passes into the formation energies of charged states, and of those with a shallow or localised carrier.", "The remaining notes are on the crystal's structure and ground state.", "The crystal lies 18 meV per atom above another structure of this formula, in space group P4_1."], "on_the_method": {"known_error": "Twenty donors' levels were 0.15 eV from measured ones on average, but the seven deeper than 0.1 eV were 0.4 off and the worst 1.4; formation energies were 0.5 eV off for Schottky and Frenkel pairs, nearly all in halides, and a like calculation of neutral oxygen vacancies was 0.8 eV off."}}, "run_times": {"this_property": ["Our DFT code, r²SCAN single point (22 atoms, 36 k-points): 34 s on 4 vCPUs (Intel Xeon).", "Our DFT code, HSE06 single point with band energies (22 atoms, 3×3×3 k-mesh, bands at 2 k-points): 97 s on 16 vCPUs (AMD EPYC).", "Our DFT code, r²SCAN single point with band energies (22 atoms, 72 k-points, bands at 4 k-points): 18 s on 16 vCPUs (Intel Xeon).", "Our DFT code, r²SCAN DFPT Γ-point phonons, permittivity and Born charges with their ground state (22 atoms, 36 k-points, further k-points of its own for the field's response): 75 s on 16 vCPUs (AMD EPYC).", "pydefect, finite-size charge corrections, 22 runs: 2 to 4 s each on 4 vCPUs, summing to 52 s.", "Its runs, timed or not, include those on the perfect crystal, and any on an element, but not those behind its hull of competing phases."]}}